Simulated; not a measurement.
{"formula": "SrMgB2O5", "space_group": "P2_1/c", "property": "point defect", "of": {"defect": "Li on Mg's site"}, "method": {"name": "r²SCAN supercell at one k-point, searched from several starting structures in PBEsol, corrected for its size, and set against HSE06's band edges", "program": "VASP 6.6.1, with our DFT code for the band edges and the permittivity, and pydefect 0.10.1 for the correction", "known_error": "Twenty-four acceptors' levels were 0.26 eV from measured ones on average, and mostly too deep, and localised holes were up to 0.8 eV too deep; formation energies were 0.5 eV off for Schottky and Frenkel pairs, nearly all in halides, and a like calculation of neutral oxygen vacancies was 0.8 eV off."}, "notes": ["Charges from +1 to −1 were calculated, in a supercell of 144 atoms whose images lie 12.4 Å apart. There, at one mean-value k-point, away from Γ, VASP relaxed nine defect structures with PBEsol, and then, with r²SCAN, the best at each charge that the defect held. A relaxation stops, often at its first step in the second functional, once it is predicted to gain under 4 meV more in the first or 8 meV in the second, and that gain is counted. One that runs out of steps may have up to 50 meV left. The size correction (after Kumagai and Oba) uses a static permittivity of 6.9 to 9.0 by axis.", "The remaining notes are on the crystal's structure and ground state.", "The gap in r²SCAN is typically 20 to 30% too narrow, by our tests."], "caution": "Some of these results are doubtful; see the notes after them.", "structure": {"cell": {"a": 6.466, "b": 5.333, "c": 12.036, "beta": 102.59}, "sites": [["Sr", "4e", 0.1852, 0.1097, 0.1905], ["Mg", "4e", 0.347, 0.5857, 0.3945], ["B", "4e", 0.183, 0.0904, 0.4325], ["B", "4e", 0.3558, 0.6334, 0.1172], ["O", "4e", 0.1281, 0.1817, 0.8845], ["O", "4e", 0.1514, 0.6226, 0.8699], ["O", "4e", 0.2849, 0.082, 0.5493], ["O", "4e", 0.3774, 0.6036, 0.2303], ["O", "4e", 0.3978, 0.6493, 0.5666]], "relaxed_in": "r²SCAN", "starting_structure": "a calculated one from the Materials Project"}, "values": {"host_band_gap_eV": 6.62, "stable_charges": [0, -1], "further_charges_may_be_stable": true, "transition_levels": [{"charges": "0/-1", "above_valence_band_eV": 1.9, "below_conduction_band_eV": 4.72, "kind": "hole localised at the defect"}], "formation_energy_with_fermi_level_at_valence_band_top_eV": {"0": 1.47, "-1": 3.37}, "formation_energy_with_fermi_level_in_mid_gap_eV": 0.06, "growth_for_these_energies": {"favours_the_defect": "most", "chemical_potentials_from_elements_at_0_K_eV": {"Li": -3.05, "Mg": -5.01}, "in_equilibrium_with": ["O₂ gas at 1000 K and 1 bar", "solid Mg₂B₂O₅ from the Materials Project", "solid SrB₄O₇ from the Materials Project", "solid Sr₂Mg(BO₃)₂ from the Materials Project", "solid Li₂Sr₄B₁₂O₂₃ from the Materials Project"]}, "unpaired_electrons": {"0": 1, "-1": 0}, "capture_of_a_carrier": {"charge_before": 0, "captures": "electron", "zero_phonon_line_eV": 4.72, "relaxation_energy_eV": 1.46, "mean_phonon_energy_meV": 87, "huang_rhys_factor": 16.9, "classical_barrier_to_nonradiative_capture_eV": 1.82, "emission_peak_if_radiative_eV": 3.26, "emission_width_at_300_K_eV": 0.87}}, "ground_state": {"method": "r²SCAN", "program": "our DFT code", "energy_above_hull_meV_per_atom": 0, "magnetic_order": "none"}, "notes_on_the_results": {"notes": ["Aligned by the mean electrostatic potential, HSE06's valence-band top lies 0.85 eV below r²SCAN's, and its conduction-band bottom 0.26 eV above r²SCAN's, whose gap is 5.51 eV with the supercell's settings. Unless it is said below, a deep level stays put while those edges move, so its depth changes by that edge's shift.", "At the level (0/−1) the hole is localised on a single O (one with 1 B, 1 Li and 2 Sr neighbours). Its energy is taken from the orbital that it empties, in the distorted cell with that orbital filled, since r²SCAN would spread it out, and moves with the valence-band top from r²SCAN to HSE06. It isn't known whether the defect can turn positive, since no starting structure put a second hole into the first one's distortion.", "At a charge of −1, it has 5 O at 1.98 to 2.18 Å, where Mg had 5 O at 1.99 to 2.05 Å. At a charge of 0 the defect has the localised hole. 70% of its orbital is on one O, with 24% in all on two more O nearby. The first O's bond to B, of 1.34 Å, lengthens by 0.03 Å, its bond to Li, of 1.98 Å, lengthens by 0.15 Å, and its 2 bonds to Sr, of 2.48 to 2.51 Å, lengthen by between 0.23 and 0.26 Å. The O moves 0.22 Å relative to those neighbours.", "At a charge of 0 the defect can capture an electron from the conduction-band bottom, which frees 4.72 eV. The atoms then move, by 3.0 amu^½ Å in mass-weighted distance, and give 1.46 eV to phonons, so the emission peaks at 3.26 eV. Of that relaxation, 0.39 eV is the correction for the cell's size, mostly for the ions' polarisation beyond it. The motion and its forces are only those within the cell. By the forces that set off that motion, the phonons' mean energy is 87 meV, and so the Huang–Rhys factor is 17. That makes the band 0.84 eV wide at half its height in the cold, and 0.87 eV at 300 K. The two states' parabolas cross 1.8 eV up, which is the classical barrier to capture without light. Any error in HSE06's gap passes into these energies. Stiff modes rule the phonons' mean energy, so the Huang–Rhys factor is a lower bound. The electron is taken from its band's edge, though by this method it first traps itself in this crystal, by 0.75 eV, which would lower the zero-phonon line by as much. In our tests in GaN, this method's emission peaks were 0.15 to 0.9 eV too low.", "By this method a hole also traps itself in the perfect crystal, by 1.12 eV, so no more than the rest of its depth binds it to the defect.", "O₂ is taken as no richer than at 1000 K and 1 bar, and all else is at 0 K. With the Fermi level less than 3.26 eV below the conduction-band bottom its energy is below zero, so it would form until it had pushed the Fermi level back.", "Only the nearest neighbours are listed, so longer bonds may be left out. HSE06 often makes so wide a gap too narrow, by a few tenths of an eV or, in the widest, by over 2 eV, so levels may lie further from one edge or both than is given, and one just inside the true gap may be missed. The edges' error also passes into the formation energies of charged states, and of those with a shallow or localised carrier."]}, "run_times": {"this_property": ["Our DFT code, r²SCAN single point (36 atoms, 24 k-points): 11 s on 4 vCPUs (AMD EPYC).", "Our DFT code, HSE06 single point with band energies (36 atoms, 12 k-points, bands at 2 k-points): 89 s on 16 vCPUs (AMD EPYC).", "Our DFT code, r²SCAN single point with band energies (36 atoms, 60 k-points, bands at 4 k-points): 10 s on 16 vCPUs (AMD EPYC).", "Our DFT code, r²SCAN DFPT Γ-point phonons, permittivity and Born charges with their ground state (36 atoms, 24 k-points, further k-points of its own for the field's response): 1.8 min on 16 vCPUs (AMD EPYC).", "pydefect, finite-size charge corrections, 18 runs: 2 to 5 s each on 4 vCPUs, summing to 49 s.", "Its runs, timed or not, include those on the perfect crystal, and any on an element, but not those behind its hull of competing phases."]}}